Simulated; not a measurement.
{"formula": "BiGe5Te4", "space_group": "I4/mmm", "property": "relaxed structure and formation energy", "method": {"name": "r²SCAN+rVV10", "program": "dft", "known_error": "On compounds with a large volume per atom in our tests, it missed measured formation enthalpies by 0.06 eV per atom and volumes by 1.7% on average. Its competing phases and elements may have used any of our builds. Put on one zero, their energies agreed within 0.13 meV per atom in nine of ten, but about one magnetic run in fifty ended in another state."}, "notes": ["The values with spin–orbit coupling rest on a further run, with no atom moved. All the others leave it out.", "The hull is built from a list of measured and predicted phases of these elements, in the same method. Most of those were relaxed by a learned potential and then loosely by DFT, which in a few left the potential's cell as it was.", "Without spin–orbit coupling, which lowers free atoms of Tl, Pb, Bi and Po, the cohesive energy is too high.", "The states at the Fermi level are averaged over about 0.1 eV.", "A label such as Ge1 counts that element's sites, in the structure's order.", "The formation energy is relative to rhombohedral Bi, diamond Ge and trigonal Te.", "Our list of phases has no other structure of this formula, so none was compared."], "caution": "Some of these results are doubtful; see the notes after them.", "structure": {"cell": {"a": 4.176, "c": 29.885}, "sites": [["Ge", "2a", 0, 0, 0], ["Ge", "4e", 0, 0, 0.2007], ["Ge", "4e", 0, 0, 0.3997], ["Bi", "2b", 0, 0, 0.5], ["Te", "4e", 0, 0, 0.1007], ["Te", "4e", 0, 0, 0.2995]], "relaxed_in": "r²SCAN+rVV10", "before_relaxation": {"source": "a guess, made by putting other elements into a known structure and scaling its cell", "space_group": "I4/mmm", "cell": {"a": 4.225, "c": 30.325}, "sites": [["Ge", "2a", 0, 0, 0], ["Ge", "4e", 0, 0, 0.2008], ["Ge", "4e", 0, 0, 0.403], ["Bi", "2b", 0, 0, 0.5], ["Te", "4e", 0, 0, 0.1005], ["Te", "4e", 0, 0, 0.3003]]}}, "values": {"formation_energy_eV_per_atom": 0.051, "energy_above_hull_meV_per_atom": 160, "cohesive_energy_eV_per_atom": 3.24, "band_gap_eV": 0.0, "states_at_fermi_level_per_eV_per_atom": 0.23, "unenhanced_sommerfeld_coefficient_mJ_per_K2_per_mol_of_atoms": 0.55, "density_g_per_cm3": 6.9, "volume_Å3_per_atom": 26.06, "magnetic_order": "none", "formation_energy_with_spin_orbit_eV_per_atom": 0.06, "band_gap_with_spin_orbit_eV": 0.0, "states_at_fermi_level_with_spin_orbit_per_eV_per_atom": 0.19, "dimensions_of_bonding": 3, "is_polar": false, "nearest_neighbours_Å": {"Bi–Ge": 2.95, "Ge–Te": 2.95}, "neighbours": {"Ge1": "4 Bi at 2.95 Å and 2 Te at 3.01 Å", "Ge2": "6 Te (5 at 2.95 and 1 at 2.99 Å) [GeTe₆ octahedron]", "Ge3": "5 Te (4 at 2.95 and 1 at 2.99 Å) and 1 Bi at 3.00 Å", "Bi": "6 Ge (4 at 2.95 and 2 at 3.00 Å) [octahedron]", "Te1": "6 Ge (4 at 2.95, 1 at 2.99 and 1 at 3.01 Å)", "Te2": "6 Ge (5 at 2.95 and 1 at 2.99 Å)"}, "lowest_mixture_of_other_formulas": [{"formula": "BiGeTe3", "space_group": "P-31m", "share_of_atoms": 0.5, "formation_energy_eV_per_atom": -0.189, "structure_is_by_analogy": true}, {"formula": "Ge", "share_of_atoms": 0.3}, {"formula": "GeTe", "space_group": "R-3m", "share_of_atoms": 0.2, "formation_energy_eV_per_atom": -0.069, "structure_is_from": "Alexandria"}], "energy_above_that_mixture_meV_per_atom": 160}, "notes_on_the_results": {"notes": ["A learned potential took the relaxation's first steps, and DFT finished it. Its relaxation looked for no distortion of lower symmetry, except any that an order of spins or orbitals brings. A separate calculation of its harmonic phonons, in the same method, gave an imaginary mode. That may mean that the crystal would distort at 0 K, but in a metal or a magnet it can also be only an error of that calculation. These values are for the structure as given.", "Through its 2 Te, Ge1 shares corners with 10 Ge (Ge–Te–Ge 90 to 180°). Through its 6 Te, Ge2 shares edges with 12 Ge, and corners with 6 Ge (Ge–Te–Ge 180°). Through its 5 Te, Ge3 shares edges with 8 Ge, and corners with 9 Ge (Ge–Te–Ge 90 to 180°). That count leaves out Bi.", "No moments survive from a start with parallel spins."]}, "run_times": {"relaxation_and_ground_state": ["The learned potential PET-MAD, first guess at the structure, which DFT may not use (10 atoms): 11 s on 4 vCPUs (Intel Xeon).", "r²SCAN+rVV10 single point, 4 runs (10 atoms): from 9 s (49 k-points, spin-polarised) to 18 s (324 k-points) on 4 vCPUs (AMD EPYC), summing to 53 s.", "r²SCAN+rVV10 relaxation (10 atoms, 243 k-points, 5 steps): 11 s on 16 vCPUs (AMD EPYC).", "r²SCAN+rVV10 single point with band energies (10 atoms, 200 k-points, bands at 106 k-points): 12 s on 16 vCPUs (AMD EPYC).", "r²SCAN+rVV10 single point with density of states (10 atoms, 81 k-points, 648-point k-mesh for the density of states): 9 s on 16 vCPUs (AMD EPYC).", "r²SCAN+rVV10+SOC single point with density of states (10 atoms, 81 k-points, 648-point k-mesh for the density of states): 24 s on 16 vCPUs (AMD EPYC).", "Together these used 19 vCPU-minutes."]}}